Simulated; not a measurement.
{"formula": "MnGeTe3", "space_group": "R-3", "property": "magnetic ground state among collinear orders", "method": {"name": "r²SCAN+rVV10", "program": "dft", "known_error": "On metals of V to Ni other than oxides and halides in our tests, it told rightly whether a magnet has a net moment or is an antiferromagnet in 82 of 96, made strong magnets' net moments 14% too large on average, and gave moments to 13 of 22 that have no magnetic order. Its competing phases and elements may have used any of our builds. Put on one zero, their energies agreed within 0.13 meV per atom in nine of ten, but about one magnetic run in fifty ended in another state."}, "notes": ["The moments are spins alone, and a site's is that within a sphere whose radius is about 0.4 of its atom's shortest bond.", "The values with spin–orbit coupling rest on a further run, with no atom moved and the spins started along c. All the others leave it out.", "The polarisation is averaged over about 0.1 eV.", "r²SCAN+rVV10 can give a metal moments that are too large, or that the real one lacks, and can choose the wrong order."], "caution": "Some of these results are doubtful; see the notes after them.", "structure": {"cell": {"a": 6.923, "c": 20.536}, "sites": [["Mn", "6c", 0, 0, 0.1652], ["Ge", "6c", 0, 0, 0.4416], ["Te", "18f", 0.0039, 0.3659, 0.413]], "relaxed_in": "r²SCAN+rVV10", "starting_structure": "a calculated one, made by putting other elements into a structure from the Materials Project or the Crystallography Open Database and relaxing it with the learned potential PET-OMat"}, "values": {"magnetic_order": "ferromagnetic", "kind_of_order_is_decided_in_this_method": true, "net_moment_μB_per_formula_unit": 4.0, "magnetisation_T": 0.33, "site_moments_μB": {"Mn": 4.15, "Te": -0.07}, "spin_polarisation_at_fermi_level_percent": 100, "whole_band_gap_of_the_insulating_spin_eV": 0.81, "with_spin_orbit": {"sizes_of_spin_moments_μB": {"Mn": 4.16}, "net_spin_moment_μB_per_formula_unit": 4.02}, "without_it_on_the_same_k_points": {"sizes_of_spin_moments_μB": {"Mn": 4.15}, "net_spin_moment_μB_per_formula_unit": 4.0}, "list_of_orders": [{"order": "parallel spins", "energy_meV_per_magnetic_atom": 0}, {"order": "spins opposed in none of the Mn–Mn pairs at 4.00 Å and half at 6.78 Å", "energy_meV_per_magnetic_atom": 37}, {"order": "spins opposed in 2/3 of the Mn–Mn pairs at 4.00 Å and all at 6.78 Å", "energy_meV_per_magnetic_atom": 53}, {"order": "spins opposed in 1/3 of the Mn–Mn pairs at 4.00 Å and all at 6.78 Å", "energy_meV_per_magnetic_atom": 68}, {"order": "spins opposed in all of the Mn–Mn pairs at 4.00 Å and none at 6.78 Å", "energy_meV_per_magnetic_atom": 69}]}, "ground_state": {"method": "r²SCAN+rVV10", "program": "dft", "energy_above_hull_meV_per_atom": 7}, "notes_on_the_results": {"notes": ["By their coarse meshes of k-points, the list's energies can be several meV off.", "This is the lowest state found from 13 collinear starts. The list's distances and energies, per Mn, are from rougher runs with fewer k-points, on the structure relaxed from parallel spins. With the two compared states relaxed and with the full k-points, the best other state of short period (spins opposed in 2/3 of the pairs at 4.00 Å and all at 6.78 Å) lies 50 meV per Mn higher. An order that turns over less often, as with two layers up and two down, or unevenly, as with one spin in four, lies closer to parallel spins, at +37 meV per Mn in the rougher runs, but isn't counted as the best other state. The list leaves out further states, from +75 up.", "The Mn ions lie on a symmetry axis and, by a rough count from the net moment, may have their d level partly filled. Uniform strains that split it led to no clearly lower state, but no run started from a Jahn–Teller distortion that alternates from ion to ion. So r²SCAN+rVV10 could have missed a gap that needs such a distortion, or an order of the orbitals or charges.", "It is a half-metal, with its gap in the minority spin."]}}